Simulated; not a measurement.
{"formula": "V4Si2CN", "space_group": "P-3m1", "property": "electric field gradients and quadrupole couplings", "method": {"name": "r²SCAN", "program": "dft", "known_error": "In our tests on 74 crystals, 83 quadrupole couplings of various elements lay typically 10% from the measured ones, and within 25% four times in five, though small ones can be far off."}, "notes": ["The gradients are for atoms at rest. Vzz is the tensor's principal value of largest size. A coupling is the size of eQVzz/h, for the isotope's tabulated quadrupole moment Q (Stone, IAEA, INDC(NDS)-0833, 2021). A site's number counts its element's sites in the structure's order."], "caution": "Some of these results are doubtful; see the notes after them.", "values": {"sites": {"V1": {"Vzz_1e21_V_per_m2": 0.34, "asymmetry": 0.0, "Vzz_axis": "along c", "isotope": "51V", "quadrupole_coupling_size_MHz": 0.421, "highest_NQR_line_MHz": 0.09}, "V2": {"Vzz_1e21_V_per_m2": 0.03}, "Si": {"Vzz_1e21_V_per_m2": -6.85, "asymmetry": 0.0}, "C": {"Vzz_1e21_V_per_m2": 0.02}, "N": {"Vzz_1e21_V_per_m2": 0.09, "asymmetry": 0.0, "isotope": "14N", "quadrupole_coupling_size_MHz": 0.044, "highest_NQR_line_MHz": 0.033}}}, "structure": {"cell": {"a": 2.933, "c": 11.931}, "sites": [["V", "2d", "1/3", "2/3", 0.0934], ["V", "2d", "1/3", "2/3", 0.4097], ["Si", "2d", "1/3", "2/3", 0.7487], ["C", "1a", 0, 0, 0], ["N", "1b", 0, 0, 0.5]], "relaxed_in": "r²SCAN", "starting_structure": "a calculated one from the Open Quantum Materials Database"}, "ground_state": {"method": "r²SCAN", "program": "dft", "energy_above_hull_meV_per_atom": 121, "magnetic_order": "none"}, "notes_on_the_results": {"notes": ["At V2, a coarser mesh of k-points changes the gradient by 115%.", "By Löwdin's projections, V1's d orbitals hold 3.97 electrons, and dxy + dx²−y² − (dxz + dyz)/2 − dz² is −0.06, with z along the axis of Vzz; V2's d orbitals hold 3.97 electrons, and dxy + dx²−y² − (dxz + dyz)/2 − dz² is −0.07, with z along the axis of Vzz. These counts move charge from anions to cations, so they compare only between sites with like neighbours, and to about 0.03 electron. A positive imbalance makes Vzz more positive, but uneven p orbitals, which aren't counted, often outweigh it.", "At Si, C and N, a coarser mesh of k-points may change the gradient by up to a quarter, or by 0.04 × 10²¹ V/m² where it is small.", "At V2 the asymmetry comes out as 0.00, with Vzz along c, and 51V's coupling and highest NQR line as 0.033 and 0.007 MHz. Only Vzz is given as a value, and it shows only that the gradient is near zero, since in a metal so small a one may be mostly the k-mesh's noise.", "At C the asymmetry comes out as 0.00. Only Vzz is given as a value, and it shows only that the gradient is near zero, since in a metal so small a one may be mostly the k-mesh's noise."]}, "run_times": {"this_property": ["r²SCAN single point with electric field gradients (8 atoms, 5,376 k-points): 15 s on 16 vCPUs (Intel Xeon).", "r²SCAN single point with electric field gradients (8 atoms, 2,304 k-points): 14 s on 4 vCPUs (AMD EPYC).", "r²SCAN single point (8 atoms, 1,445 k-points): 21 s on 4 vCPUs (Intel Xeon).", "Together these used 6.3 vCPU-minutes."]}}